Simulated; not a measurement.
{"step": "RuF4* → RuF3* + F*", "face": "Ru(0001)", "about": "Part of a network of reactions for the thermal atomic layer deposition of Ru on itself. The slab was cut from the crystal at rev-vdW-DF2's lattice (a = 2.711, c = 4.276 Å), and is 6.4 Å thick, with its lowest 50% of atoms held. In rev-vdW-DF2's tests of this slab with Cl, CO and an adatom, a finer k-mesh than the energies' moved an energy of adsorption by up to 0.01 eV (0.5%), a wider cell (where the site was the same) by 0.01 eV (0.6%), and more held layers by 0.07 eV (3.3%), where the percentages are of those energies' mean size.", "method": "Plane-wave PAW DFT in our DFT code. rev-vdW-DF2 made the structures and vibrations, from starts that learned potentials proposed, and r²SCAN+rVV10, optB88-vdW and RPBE are single points on those structures. optB88-vdW is close kin to rev-vdW-DF2, so their agreement shows little, and RPBE has no dispersion, so it binds large fragments too weakly. A star marks what is adsorbed. Each fragment is alone in its cell on a clean face, where a film that grows is crowded and rough. Energies are electronic, with no zero-point energy unless they say so. The slab is Ru64, with its lowest 32 atoms held, in a cell of 1.02 nm² by 22.5 Å, with a dipole correction. Its k-mesh is 2×2 shifted for structures and 3×3 shifted for energies, which are extrapolated from a Gaussian smearing of 0.2 eV. Each energy had a search for lower electronic states. rev-vdW-DF2's also tested for a magnet, and the other methods have spin only where it found one. Wavenumbers are with the slab held still, so by the reduced mass the stretch of a bond to one of its atoms is too low, by up to about half where that atom is much the lighter. Reactants and products are each at their lowest found, and apart, from runs that aren't among those timed here. Atoms count as bonded within 1.22 times the sum of their covalent radii plus 0.1 Å, and hollows of different stacking aren't told apart.", "search": "The learned potential PET-MAD began 18 scans and 40 guesses with the bonds half made, and refined the lowest, which it also tried at 24 other places. Another learned potential climbed from 32 copies of the lowest tops. DFT tried 3 of the lowest paths, and a lower one may exist. Moves between sites and conformers are taken to be faster than the step. One calculator jumped between all these structures, which is the likely cause of any warning on its trajectory's energy.", "known_errors": ["Against 15 barriers of small molecules on Ru, Rh, Ir and NiAl, derived from measurements (three are those of functionals that match molecular beams, one of them RPBE), the mean absolute error was 0.41 eV (46% of the mean size) in rev-vdW-DF2, 0.50 (55%) in r²SCAN+rVV10, 0.35 (39%) in optB88-vdW and 0.16 (18%) in RPBE. On average rev-vdW-DF2 put the 7 from the gas 0.56 eV (77%) too low, the 5 splittings on the surface 0.29 eV (31%) too low and the 3 recombinations 0.28 eV (22%) too high. In rev-vdW-DF2, 29 differences between them of over 0.2 eV (0.87 on average) were 58% off, and 86% had the right sign. So rev-vdW-DF2 missed our pass mark (0.2 eV and 25%, with differences under 50% off and 85% right in sign). RPBE met it. Trends between faces are barely tested. No measured case had a halogen, a precursor or a large ligand, or was on Mo or a silicide.", "In all 26 whole reactions that were checked against tabulated enthalpies (of metal halides, carbonyls and RuO₄), all four methods put the way from the gaseous precursor to the film too far uphill, by a mean 1.6 to 1.9 eV a molecule (47% to 57% of the mean size). Their spread doesn't show this error, and how it's shared among the steps is unknown.", "A random 162 steps were searched again on PET-MAD alone, about three times as hard and from another seed. In rev-vdW-DF2 its top was over 0.1 eV lower (about 14% of a typical barrier) in 24, and that much higher in 11. Only 10 of the lower ones were converged saddles that lead to the products, and those were at most 0.5 eV lower.", "As a test of the program alone, VASP made r²SCAN+rVV10 single points on the same structures for 1099 steps of smaller fragments without spin. Its barriers differed from our DFT code's by a mean 0.004 eV (0.6% of their mean size), and by at most 0.03."], "outcome": "The top is a saddle that was converged on DFT's forces, with a negative curvature along its mode. DFT relaxations from its two sides gave the structures before and after it. Those could stop at 0.05 eV/Å, so either may be a shelf and no true minimum.", "top_above_the_reactants_eV": {"rev-vdW-DF2": 0.17, "r²SCAN+rVV10": 0.31, "optB88-vdW": 0.25, "RPBE": 0.02, "range": "0.29 eV, 155% of their mean size (0.14 eV without RPBE)"}, "reaction_energy_eV": {"rev-vdW-DF2": -0.51, "r²SCAN+rVV10": -0.37, "optB88-vdW": -0.41, "RPBE": -0.64, "range": "0.27 eV, 56% of their mean size (0.14 eV without RPBE)", "signs": "agree"}, "rates": {"about": "By transition-state theory, at kT/h over the highest in free energy of the top and the two sides, with no tunnelling, diffusion or count of equivalent paths. Where two fragments meet, a constant is per site, and is to be multiplied by both coverages. The adsorbate's atoms vibrate harmonically on a rigid slab, with imaginary modes and those under 50 cm⁻¹ raised to that, which understates the entropy of what is loosely bound.", "°C": [200, 300, 400], "forward": {"rev-vdW-DF2_zero_point_change_to_the_top_eV": 0.0, "rev-vdW-DF2_prefactor_over_the_top_at_300_°C_per_s": "4.2e+12", "log10_rate_constant_per_s": {"rev-vdW-DF2": [10.8, 11.1, 11.4], "r²SCAN+rVV10": [9.4, 9.9, 10.3], "optB88-vdW": [10.0, 10.5, 10.8], "RPBE": [12.4, 12.4, 12.5], "range": [3.0, 2.5, 2.2], "range_without_RPBE": [1.4, 1.2, 1.1]}}, "backward": {"rev-vdW-DF2_zero_point_change_to_the_top_eV": -0.01, "rev-vdW-DF2_prefactor_over_the_top_at_300_°C_per_s": "2.3e+12", "log10_rate_constant_per_s": {"rev-vdW-DF2": [5.1, 6.4, 7.3], "r²SCAN+rVV10": [5.2, 6.4, 7.3], "optB88-vdW": [5.4, 6.6, 7.5], "RPBE": [5.3, 6.6, 7.4], "range": [0.3, 0.2, 0.2], "range_without_RPBE": [0.3, 0.2, 0.2]}}}, "in_rev-vdW-DF2": {"apart": {"RuF4*": "Ru to 1 Ru; F to 1 Ru (×4)", "RuF3*": "Ru to 3 Ru; F to 1 Ru (×2)", "F*": "F to 3 Ru"}, "along_the_path": {"before": {"eV_against_the_top_on_the_structures_mesh": -0.12, "parting_Ru1–F5_Å": 2.02, "bonded": "Ru to 2 Ru; F to 1 Ru (×3)"}, "top": {"eV_against_the_top_on_the_structures_mesh": 0.0, "parting_Ru1–F5_Å": 2.14, "bonded": "Ru to 3 Ru; F to 1 Ru (×3)"}, "after": {"eV_against_the_top_on_the_structures_mesh": -0.51, "parting_Ru1–F5_Å": 3.95, "bonded": "Ru to 3 Ru; F to 1 Ru (×2); F to 2 Ru"}}, "at_the_top": {"bonds_to_the_slab_Å": {"Ru1–Ru(s)": [2.29, 2.65, 2.9], "F2–Ru(s)": [2.12], "F3–Ru(s)": [2.11], "F5–Ru(s)": [2.08]}, "own_bonds_Å": {"Ru1–F2": 2.02, "Ru1–F3": 2.07, "Ru1–F4": 1.89, "Ru1–F5": 2.14}, "bader_charge_e": -1.16, "bader_charges_e": {"Ru1": 1.2, "F2": -0.6, "F3": -0.61, "F4": -0.54, "F5": -0.61}, "work_function_eV": {"clean": 5.3, "with_it": 6.21}, "d_band_centre_of_the_bonded_atoms_when_clean_eV": -1.46, "largest_move_of_a_slab_atom_Å": 0.12, "wavenumbers_cm-1": "75i 59 85 110 125 152 166 205 228 310 337 382 384 453 596", "structure_Å": "Ru1 0.00 0.00 2.00; F2 0.00 2.01 2.16; F3 -0.19 -2.06 2.07; F4 0.97 -0.16 3.60; F5 -2.14 -0.02 2.07; Ru(s) -1.76 -0.30 0.04; Ru(s) 1.15 -0.30 0.04; Ru(s) -0.30 2.14 0.07; Ru(s) -0.30 -2.61 0.03"}}, "run_times": ["a search for a fragment's poses with the learned potential PET-MAD (69 atoms): 479 s on 16 vCPUs (AMD EPYC).", "a search for a step's saddles with the learned potential PET-MAD (69 atoms): 934 s on 16 vCPUs (AMD EPYC).", "rev-vdW-DF2 search for a saddle and its ends in our DFT code, with the learned potential PET-MAD choosing the steps, 2 runs (69 atoms): 485 to 725 s each on 16 vCPUs (AMD EPYC).", "rev-vdW-DF2 relaxation of a slab in our DFT code (64 atoms): 29 s on 16 vCPUs (AMD EPYC).", "rev-vdW-DF2 single point on a slab in our DFT code, with a search for lower electronic states, 3 runs (64 to 69 atoms): 16 to 413 s each on 16 vCPUs (AMD EPYC).", "r²SCAN+rVV10 single point on a slab in our DFT code, with a search for lower electronic states, 2 runs (64 to 69 atoms): 130 to 277 s each on 16 vCPUs (AMD EPYC).", "optB88-vdW single point on a slab in our DFT code, with a search for lower electronic states, 2 runs (64 to 69 atoms): 32 to 58 s each on 16 vCPUs (AMD EPYC).", "RPBE single point on a slab in our DFT code, with a search for lower electronic states, 2 runs (64 to 69 atoms): 24 to 62 s each on 16 vCPUs (AMD EPYC).", "searches for saddles and their ends with a learned potential, and not DFT (69 atoms): 19 s on one shared H100.", "rev-vdW-DF2 force constants of an adsorbate by finite differences in our DFT code (69 atoms): 592 s on 16 vCPUs (AMD EPYC)."]}